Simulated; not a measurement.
{"formula": "La2Ag15In2", "space_group": "R-3m", "property": "Bader charges", "method": {"name": "r²SCAN, with Bader's analysis of the density", "program": "our DFT code", "known_error": "In our tests on over 100 crystals, our DFT code's and VASP's mean charges of an element differed by 0.01 e in the median, and by about 0.3 e at most, in perchlorates, where our DFT code's match a calculation with all the electrons."}, "notes": ["Sites are numbered by element in the order of the structure's list, and are given only where an element's atoms differ by 0.05 e or more.", "A Bader charge is not an oxidation state: in a salt it's usually smaller, and in an alloy it also counts how the atoms share the space.", "Our own script averages the atoms' charges, and gives any maximum of the density on a bond between two like atoms of a non-metal or metalloid to those atoms.", "Electrons between the atoms, as in an electride, count as an atom's unless the density has a maximum there."], "values": {"mean_charges_e": {"La": 1.61, "Ag": -0.24, "In": 0.17}, "charges_of_unlike_sites_e": {"Ag1": -0.2, "Ag2": -0.23, "Ag3": -0.26}, "mean_basin_volumes_Å3": {"La": 23.9, "Ag": 19.6, "In": 21.6}}, "structure": {"cell": {"a": 9.691, "c": 14.216}, "sites": [["La", "6c", 0, 0, 0.346], ["Ag", "9d", 0.5, 0, 0.5], ["Ag", "18f", 0.3038, 0, 0], ["Ag", "18h", 0.1635, 0.8365, 0.4841], ["In", "6c", 0, 0, 0.1029]], "relaxed_in": "r²SCAN", "starting_structure": "a calculated one from the Alexandria database"}, "ground_state": {"method": "r²SCAN", "program": "our DFT code", "energy_above_hull_meV_per_atom": 53, "magnetic_order": "none"}, "run_times": {"this_property": ["Our DFT code, r²SCAN single point with Bader charges (19 atoms, 256 k-points): 27 s on 16 vCPUs (Intel Xeon)."]}}